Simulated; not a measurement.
{"formula": "Ti2VSbN", "space_group": "Cmcm", "property": "Mössbauer parameters", "of": {"nucleus": "121Sb"}, "method": {"name": "r²SCAN", "program": "dft", "known_error": "In our tests its isomer shifts missed 16 measured ones by 0.5 mm/s on average, and its quadrupole couplings missed 83 measured ones of various elements, three of them Sb's, by 10% in the median."}, "notes": ["The parameters are for atoms at rest. Velocities are for the γ ray of 37.13 keV. The coupling is eQVzz, for the ground level's tabulated quadrupole moment Q of −543 mb (Stone, IAEA, INDC(NDS)-0833, 2021).", "The hyperfine field rests on the calculated magnetic order, leaves out its orbital and dipolar parts, and isn't given as a value. At Sb in Pd₂MnSb it was 15% too large (Phys. Rev. C 13, OSTI 7362589).", "The isomer shift is against InSb, from the density at the nucleus by a straight line that is fitted to the measured shifts of 16 sites. In our tests that line put InSb itself at +0.47 mm/s, and not at zero. How well it ranks similar crystals hasn't been tested.", "Spin–orbit coupling is left out, which can move the gradients at and beside Sb. In our tests it moved some heavy elements' by next to nothing, and Bi's in Bi₂Se₃ by over half.", "The gradients are those of the magnetic state, whose order, uneven filling of the orbitals or slight distortion can give a site a gradient or an asymmetry that the structure's symmetry forbids.", "The remaining notes are on the crystal's structure and ground state.", "r²SCAN can give a metal moments that are too large, or that the real one lacks, and can choose the wrong order."], "structure": {"cell": {"a": 3.103, "b": 11.877, "c": 7.899}, "sites": [["Ti", "8f", 0, 0.3879, 0.0551], ["V", "4c", 0, 0.0374, 0.25], ["Sb", "4c", 0, 0.7337, 0.25], ["N", "4a", 0, 0, 0]], "relaxed_in": "r²SCAN", "starting_structure": "a calculated one, made by putting other elements into a structure from the Materials Project or the Crystallography Open Database and relaxing it with the learned potential PET-OMat"}, "values": {"sites": {"Sb": {"isomer_shift_mm_per_s": 1.57, "quadrupole_coupling_mm_per_s": -9.67, "Vzz_1e21_V_per_m2": 22.1, "asymmetry": 0.33, "Vzz_axis": "along a (towards a neighbouring Sb)", "contact_hyperfine_field_T": null}}}, "ground_state": {"method": "r²SCAN", "program": "dft", "energy_above_hull_meV_per_atom": 80, "magnetic_order": "antiferromagnetic"}, "notes_on_the_results": {"notes": ["At Sb the calculation gives a contact hyperfine field of size 15.4 T.", "By Löwdin's projections, Sb's valence shell holds 1.56 s and 3.80 p electrons, of which the p orbital along the axis of Vzz holds 1.09 electrons, and the two across it 1.35 each on average. These counts move charge from anions to cations, so they compare only between sites with like neighbours, and to about 0.03 electron. In our tests such counts followed large changes of a gradient, but not always those of about 10%. In a few test crystals an s electron was worth about −19 mm/s of shift, and a p electron +1."]}, "run_times": {"this_property": ["r²SCAN single point with electric field gradients, 2 runs (20 atoms, spin-polarised): 58 s (320 k-points) and 1.9 min (648 k-points) on 16 vCPUs (AMD EPYC).", "r²SCAN single point (20 atoms, 320 k-points, spin-polarised): 76 s on 16 vCPUs (AMD EPYC).", "Together these used 67 vCPU-minutes."]}}